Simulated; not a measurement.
{"title": "HCl splitting its H–Cl bond over Ga and NH, with H₂O as the proton's relay, on GaN(10-10), with one F on each top Ga and one H on each top N", "sort": "an etchant's dissociation", "process": "chemical etching, by neutral molecules or atoms in a vacuum, with no ions, light or solvent", "equation": "*Ga + *NH + HCl(g) + H₂O(g) → *Ga–Cl + *NH–H + H₂O(g)", "notation": "A star marks an atom that is bound to the rest of the solid, a dot a dangling bond, and (g) one molecule or atom in the gas.", "surface": "GaN(10-10), with one F on each top Ga and one H on each top N.", "molecules": ["HCl, hydrogen chloride", "H₂O, water"], "series": [{"series": "A molecule parts over two of the surface's atoms (the proton's relay: H₂O; the surface: GaN(10-10), with one F on each top Ga and one H on each top N; the atoms to which its halves are drawn: Ga and NH)", "what_changes": "the etchant", "here": "HCl"}, {"series": "A molecule parts over two of the surface's atoms (the etchant: HCl; the surface: GaN(10-10), with one F on each top Ga and one H on each top N; the atoms to which its halves are drawn: Ga and NH)", "what_changes": "the proton's relay", "here": "H₂O"}, {"series": "A molecule parts over two of the surface's atoms (the etchant: HCl; the proton's relay: H₂O; the atoms to which its halves are drawn: a cation and NH)", "what_changes": "the surface and its site", "here": "GaN(10-10), with one F on each top Ga and one H on each top N; Ga and NH"}], "method": {"slab": "The slab was cut from the bulk crystal, with 4 bilayers and the same ending on its back. That and the lowest 2 bilayers are held. The best arrangements from annealing with the learned potential PET-MAD-S were at most 0.01 eV lower in DFT. For this record DFT relaxed all but the 60 held atoms of the slab's 120 (Ga₄₈N₄₈H₁₂F₁₂), in a periodic cell of 10.85 by 10.35 Å at 118° (0.99 nm²) that is 27.5 Å high. The cell's sides and the held atoms' places were set beforehand, with our DFT code, another plane-wave PAW code.", "dft": "Plane-wave PAW DFT in VASP 6.6.1, with a cutoff of 500 eV, the Γ point alone, Gaussian smearing of 0.01 eV and a dipole correction. Each gas is one molecule in a box, at the same cutoff. The PAW datasets are VASP's Cl_h, F_GW_new, Ga_d, H_GW, N_GW_new and O_GW_new, whose projectors are applied in real space on slabs. Structures were converged on r²SCAN+rVV10's own forces, to 0.03 eV/Å unless a doubt says otherwise, by our optimiser, in which a learned potential only chooses the next point. A few later relaxations took BFGS steps instead. Each energy is then a single point from a fresh start, with its total moment held at a whole number. Where a closed shell on a slab had orbitals that polarise easily, or a narrow gap, a start with opposed moments was tried too, and a triplet if that won, if the gap was narrow or, in r²SCAN+rVV10, if one atom had filled and empty levels close together. A molecule with a small gap was tried at other total moments. Other methods began from r²SCAN+rVV10's moments, and on a slab kept an open shell's total. The lowest state is given, and that search can miss a lower one. The values in HSE06-D3(BJ), rev-vdW-DF2 and RPBE are such single points on r²SCAN+rVV10's structures, and not those methods' own minima or saddles. RPBE has no dispersion term, so can put a state that dispersion binds, as it does a large adsorbed molecule, far too high. Short launches in RPBE start each run, seed its spins, and print the charges of r²SCAN+rVV10's orbitals, which they then hold still. Their energies and forces, of which VASP can warn, aren't used. HSE06's exact exchange is on VASP's coarser grid (PRECFOCK = Fast), which by an estimate puts about 1% of such cases off by 0.02 to 0.05 eV, or over 10% of a small value.", "search": "Paths were searched with the potential PET-MAD (PET-MAD-S 1.6, learned from r²SCAN without spin), with D3(BJ) added. From 6 choices of reacting atoms it relaxed 168 poses with the bonds half made, tried to climb from 18 of them to saddles, and drove the bonds from 16 other starts, and found 23 paths, repeats included. The choices were of these sorts: over two bonded atoms; over two atoms that aren't bonded. 6 of the lowest paths were then tried in DFT. The record gives one that runs downhill from the gas if there is one, and otherwise the lowest, preferring those without side reactions. Each saddle has a negative curvature in DFT, and was followed down on both sides. A lower path, or another reaction altogether, may exist. Any barrier between the gas and the path's start wasn't searched for in DFT. Beside those counts, a second search from 37 new starts, with another learned potential, offered DFT two further paths.", "zero_point_terms": "They are harmonic, from the vibrations of 13 atoms at and around the reacting bonds, with all the others held. DFT's are from central differences of 0.03 Å, which soften the turning of an X–H, so that a free H₂'s or HF's reads up to about 200i cm⁻¹. "}, "known_errors": ["This sort of step hasn't been checked against measurements. Where 17 saddles from the same search were set against experiments, mostly for small molecules on silicon and metals, r²SCAN+rVV10's energy from the gas was off by 0.38 eV on average (70% of their mean size), and too low in 16. These checks, and any counts of repeated searches, are from calculations in our DFT code, another code. The quickest 26 of 28 steps that were searched afresh in both codes had the same sort of outcome, though in one a search found only a part of the path. Their r²SCAN+rVV10 barriers and other energies differed by a mean 0.018 eV (under 2%), and by at most 0.05 eV but for two reaction energies (0.13 and 0.28 eV), whose searches probably found different products. The other 2 weren't compared.", "In a random 44 steps with a whole barrier, a harder search from another seed moved that by a mean 0.04 eV (3%), and lowered no highest saddle by over 0.05 eV, but in two it found only a barrier 0.3 or 0.5 eV (5 or 48%) higher. Of eight with a partial or stray path, it lowered one by 1.05 eV (75% of those barriers' mean). Of 11 with no barrier, it gave a saddle in one. ", "Energies are electronic ones, extrapolated to no smearing, with no zero-point, thermal or entropy terms and no spin–orbit coupling. They hold for this slab and coverage, and the slab's size wasn't varied for this case."], "doubts": ["Some of these results are doubtful; see the notes after them."], "reacting_bonds": {"mechanism_searched": "The molecule's Cl goes to Ga. Its H goes to NH. The proton goes by way of H₂O, which takes it and gives up one of its own.", "site_and_mechanism": "over two bonded atoms", "bonds_to_form": ["Ga85–Cl121", "O123–H122", "N91–H124"], "bonds_to_break": ["Cl121–H122", "O123–H124"]}, "outcome": "One saddle was found on the path. The step's largest rise is from the adsorbed complex to the products apart.", "values": [{"quantity": "barrier", "definition": "The energy of the saddle less that of the adsorbed complex. The path itself starts 0.23 eV above the latter, and no barrier between those two was calculated.", "eV": {"r²SCAN+rVV10": 1.68, "HSE06-D3(BJ)": 1.91, "rev-vdW-DF2": 1.75, "RPBE": 2.23}, "agreement": "The slab's 3 methods with dispersion span 0.23 eV, or 14% of r²SCAN+rVV10's value.", "zero_point_term_to_add_eV": {"r²SCAN+rVV10": 0.01}}, {"quantity": "saddle's energy from the gas", "definition": "The energy of the saddle less that of the reactants apart. It's negative where the saddle lies below the gas's level.", "eV": {"r²SCAN+rVV10": 0.48, "HSE06-D3(BJ)": 0.81, "rev-vdW-DF2": 0.72, "RPBE": 1.96}, "agreement": "The slab's 3 methods with dispersion agree on the sign, and span 0.33 eV, or 69% of r²SCAN+rVV10's value. RPBE, without dispersion, has the same sign as r²SCAN+rVV10.", "zero_point_term_to_add_eV": {"r²SCAN+rVV10": 0.13}}, {"quantity": "reverse barrier", "definition": "The energy of the saddle less that of the path's end.", "eV": {"r²SCAN+rVV10": 0.3, "HSE06-D3(BJ)": 0.41, "rev-vdW-DF2": 0.26, "RPBE": 0.35}, "agreement": "The slab's 3 methods with dispersion span 0.15 eV, or 50% of r²SCAN+rVV10's value.", "zero_point_term_to_add_eV": {"r²SCAN+rVV10": -0.11}}, {"quantity": "largest rise", "definition": "Each method's own largest rise from one state to a later one, between the reactants and the products, among the states that it calculated. In r²SCAN+rVV10 it's from the adsorbed complex to the products apart. In r²SCAN+rVV10 its surface after the step lies 0.45 eV above the lowest product found, so a better way to the gas may need up to that much less.", "eV": {"r²SCAN+rVV10": 2.07, "HSE06-D3(BJ)": 2.06, "rev-vdW-DF2": 2.04, "RPBE": 2.23}, "agreement": "The slab's 3 methods with dispersion span 0.03 eV, or 1% of r²SCAN+rVV10's value.", "zero_point_term_to_add_eV": {"r²SCAN+rVV10": 0.04}}, {"quantity": "adsorption energy", "definition": "The energy of the adsorbed complex less that of the reactants apart. It's negative where the gas binds, before it reacts. Only places near the reacting sites were searched.", "eV": {"r²SCAN+rVV10": -1.2, "HSE06-D3(BJ)": -1.1, "rev-vdW-DF2": -1.03, "RPBE": -0.27}, "agreement": "The slab's 3 methods with dispersion agree on the sign, and span 0.17 eV, or 14% of r²SCAN+rVV10's value. RPBE, without dispersion, has the same sign as r²SCAN+rVV10.", "zero_point_term_to_add_eV": {"r²SCAN+rVV10": 0.12}}, {"quantity": "reaction energy", "definition": "The energy of the products apart less that of the reactants apart. It's negative where the step releases energy. The surface after was relaxed from this path's end, and may not be in its lowest form.", "eV": {"r²SCAN+rVV10": 0.87, "HSE06-D3(BJ)": 0.95, "rev-vdW-DF2": 1.01, "RPBE": 1.68}, "agreement": "The slab's 3 methods with dispersion agree on the sign, and span 0.14 eV, or 16% of r²SCAN+rVV10's value. RPBE, without dispersion, has the same sign as r²SCAN+rVV10.", "zero_point_term_to_add_eV": {"r²SCAN+rVV10": 0.15}}, {"quantity": "reaction energy to the lowest product found", "definition": "The same equation's energy, to the lowest product found, which a later test on this surface had reached, and DFT relaxed again here. No path to that product was calculated. This case's series take this value. In it Ga89 is bonded to N95, N80, N83 and Cl121; N91 is bonded to H103, H124, Ga76 and Ga74; Cl121 is bonded to Ga89; H124 is bonded to N91. The lowest product also has Ga85–F99 and Ga87–F101 formed, and Ga85–N91, Ga87–F99 and Ga89–F101 parted, which its energy includes.", "eV": {"r²SCAN+rVV10": 0.42, "HSE06-D3(BJ)": 0.49, "rev-vdW-DF2": 0.6, "RPBE": 1.29}, "agreement": "The slab's 3 methods with dispersion agree on the sign, and span 0.18 eV, or 43% of r²SCAN+rVV10's value. RPBE, without dispersion, has the same sign as r²SCAN+rVV10."}, {"quantity": "reaction energy before anything leaves", "definition": "The energy of the path's end less that of the reactants apart.", "eV": {"r²SCAN+rVV10": 0.18, "HSE06-D3(BJ)": 0.4, "rev-vdW-DF2": 0.46, "RPBE": 1.62}, "agreement": "The slab's 3 methods with dispersion agree on the sign, and span 0.28 eV, or 156% of r²SCAN+rVV10's value. RPBE, without dispersion, has the same sign as r²SCAN+rVV10.", "zero_point_term_to_add_eV": {"r²SCAN+rVV10": 0.24}}, {"quantity": "desorption energy of what leaves", "definition": "The energy of the products apart less that of the path's end. It includes the surface's relaxation afterwards, and no barrier to it was searched for. In r²SCAN+rVV10 its surface after the step lies 0.45 eV above the lowest product found, so a better way to the gas may need up to that much less.", "eV": {"r²SCAN+rVV10": 0.69, "HSE06-D3(BJ)": 0.55, "rev-vdW-DF2": 0.55, "RPBE": 0.06}, "agreement": "The slab's 3 methods with dispersion agree on the sign, and span 0.14 eV, or 20% of r²SCAN+rVV10's value. RPBE, without dispersion, has the same sign as r²SCAN+rVV10.", "zero_point_term_to_add_eV": {"r²SCAN+rVV10": -0.08}}], "rate_constants": {"about": "log₁₀ of rates in s⁻¹ over one saddle at one site, by harmonic transition-state theory. Each takes its method's energies, and r²SCAN+rVV10's quantum vibrations of the atoms that the zero-point terms cover, with those under 50 cm⁻¹ raised to that. The spread is that of the methods with dispersion. It isn't the whole error, since tunnelling, other paths, anharmonic motion and the other atoms' entropy are left out. None is given where a barrier is too low for the theory, or from a molecule that the method binds by under 3kT. They haven't been checked against measurements, and aren't rates of growth or etching.", "tables": [{"of": "From the adsorbed complex over the saddle. The molecule can desorb instead, so this doesn't rank gases by how readily they react. The products lie above this saddle, so the whole step can be far slower.", "rates": [{"celsius": 25, "log10_per_second": {"r²SCAN+rVV10": -17.8, "HSE06-D3(BJ)": -21.8, "rev-vdW-DF2": -19.0, "RPBE": -27.2}, "spread_in_decades": 4.0}, {"celsius": 250, "log10_per_second": {"r²SCAN+rVV10": -5.9, "HSE06-D3(BJ)": -8.1, "rev-vdW-DF2": -6.6, "RPBE": -11.2}, "spread_in_decades": 2.2}, {"celsius": 600, "log10_per_second": {"r²SCAN+rVV10": 0.4, "HSE06-D3(BJ)": -1.0, "rev-vdW-DF2": 0.0, "RPBE": null}, "spread_in_decades": 1.4}]}, {"of": "Backwards from the path's end over the saddle. The molecule can desorb instead, so this doesn't rank gases by how readily they react.", "rates": [{"celsius": 25, "log10_per_second": {"r²SCAN+rVV10": 8.8, "HSE06-D3(BJ)": 7.0, "rev-vdW-DF2": 9.5, "RPBE": null}, "spread_in_decades": 2.5}, {"celsius": 250, "log10_per_second": {"r²SCAN+rVV10": 10.1, "HSE06-D3(BJ)": 9.1, "rev-vdW-DF2": 10.5, "RPBE": null}, "spread_in_decades": 1.4}, {"celsius": 600, "log10_per_second": {"r²SCAN+rVV10": 10.8, "HSE06-D3(BJ)": 10.2, "rev-vdW-DF2": 11.1, "RPBE": null}, "spread_in_decades": 0.9}]}]}, "states": {"about": "All of these are r²SCAN+rVV10's, unless a key names another method. An atom's number is its place in the cell, and a bonded neighbour is any atom within about 1.3 times the sum of the covalent radii, which at a saddle can be a mere contact. Energies count from the surface before the step, with any arriving gas far away. An imaginary wavenumber is from DFT's curvature along a direction that the optimiser's model gave, so its size is roughly a lower limit. Stiff vibrations are the harmonic ones above 1300 cm⁻¹, of the atoms around the reacting bonds alone. A slab's gap and edges are those of the whole thin slab at its k-points, surface states and underside included, so they aren't the material's own. Where a molecule has no bound empty level, its LUMO is a state of its box. The dipole is the whole cell's, and is positive where its positive end is on top. Bader's charges are from VASP's smooth valence density, in basins that critic2 found, and in tests lay up to 0.23 e from those of our DFT code (about 6% of Si's, and 10% of H's). ", "in_order": [{"state": "the surface before the step", "is": "a minimum", "stiff_vibrations_per_cm": [3362], "bonded_neighbours_Å": {"Ga85": "F97 1.78, N91 1.94, N79 1.94, N81 1.94", "N91": "H103 1.03, Ga85 1.94, Ga74 1.94, Ga76 1.94"}, "bader_charges_e": {"Ga85": 1.75, "N91": -1.53}, "gap_eV": {"r²SCAN+rVV10": 2.89, "HSE06-D3(BJ)": 3.85}, "band_edges_from_the_vacuum_eV": {"r²SCAN+rVV10": {"highest_filled": -8.09, "lowest_empty": -5.2}, "HSE06-D3(BJ)": {"highest_filled": -8.71, "lowest_empty": -4.86}}, "dipole_e_Å": -0.02}, {"state": "the first arriving gas", "is": "a molecule of HCl", "lengths_Å": {"Cl121–H122": 1.28}, "stiff_vibrations_per_cm": [2979], "bonded_neighbours_Å": {"Cl121": "H122 1.28", "H122": "Cl121 1.28"}, "bader_charges_e": {"Cl121": -0.3, "H122": 0.3}, "homo_lumo_gap_eV": {"r²SCAN+rVV10": 7.79, "HSE06-D3(BJ)": 8.3}}, {"state": "the second arriving gas", "is": "a molecule of H₂O", "lengths_Å": {"O123–H124": 0.96}, "stiff_vibrations_per_cm": [1629, 3778, 3882], "bonded_neighbours_Å": {"O123": "H124 0.96, H125 0.96", "H124": "O123 0.96"}, "bader_charges_e": {"O123": -1.25, "H124": 0.62}, "homo_lumo_gap_eV": {"r²SCAN+rVV10": 7.19, "HSE06-D3(BJ)": 7.95}}, {"state": "the adsorbed complex", "is": "a minimum off the path, the lowest that was found with the gas whole, which may lie at another site", "energy_eV": -1.2, "lengths_Å": {"O123–H122": 4.0, "Cl121–H122": 1.3, "O123–H124": 0.96, "H122–F97": 1.81, "O123–H104": 2.1}, "stiff_vibrations_per_cm": [1606, 2665, 3337, 3712, 3842], "bonded_neighbours_Å": {"F97": "Ga85 1.80", "H104": "N92 1.03", "Cl121": "H122 1.30", "H122": "Cl121 1.30", "O123": "H124 0.96, H125 0.97", "H124": "O123 0.96"}, "bader_charges_e": {"F97": -0.74, "H104": 0.52, "Cl121": -0.38, "H122": 0.39, "O123": -1.28, "H124": 0.65, "sum over the atoms from the gas": 0.04}, "gap_eV": {"r²SCAN+rVV10": 2.9, "HSE06-D3(BJ)": 3.86}, "dipole_e_Å": 0.29}, {"state": "the path's start", "is": "a minimum", "energy_eV": -0.97, "lengths_Å": {"Ga85–Cl121": 3.64, "O123–H122": 1.53, "N91–H124": 4.67, "Cl121–H122": 1.37, "O123–H124": 0.96}}, {"state": "the saddle", "is": "a saddle", "energy_eV": 0.48, "lengths_Å": {"Ga85–Cl121": 2.39, "O123–H122": 0.97, "N91–H124": 1.19, "Cl121–H122": 2.46, "O123–H124": 1.4}, "angles_deg": {"H122–Cl121–Ga85": 77, "Cl121–H122–O123": 123, "H124–O123–H122": 103, "O123–H124–N91": 172}, "imaginary_wavenumber_per_cm": 360, "stiff_vibrations_per_cm": [1338, 1655, 1691, 2953, 3262, 3671], "bonded_neighbours_Å": {"Ga85": "F97 1.84, N81 1.95, N79 2.05, N91 2.17, Cl121 2.39", "N91": "H103 1.05, H124 1.19, Ga74 1.96, Ga76 2.11, Ga85 2.17", "Cl121": "Ga85 2.39, Ga87 2.64", "H122": "O123 0.97", "O123": "H122 0.97, H125 0.99", "H124": "N91 1.19"}, "bader_charges_e": {"Ga85": 1.76, "N91": -1.57, "Cl121": -0.65, "H122": 0.67, "O123": -1.29, "H124": 0.54}, "gap_eV": {"r²SCAN+rVV10": 2.9, "HSE06-D3(BJ)": 3.86}, "dipole_e_Å": 0.18, "other_bonds_since_the_reactants": "Ga87–Cl121 formed"}, {"state": "the path's end", "is": "a minimum", "energy_eV": 0.18, "lengths_Å": {"Ga85–Cl121": 2.27, "O123–H122": 0.96, "N91–H124": 1.02, "Cl121–H122": 2.6, "O123–H124": 2.38}, "stiff_vibrations_per_cm": [1620, 1676, 3010, 3354, 3630, 3795], "bonded_neighbours_Å": {"Ga85": "F97 1.83, N81 1.98, N79 1.98, Cl121 2.27", "N91": "H124 1.02, H103 1.05, Ga74 1.94, Ga76 1.95", "Cl121": "Ga85 2.27", "H122": "O123 0.96", "O123": "H122 0.96, H125 0.97", "H124": "N91 1.02"}, "bader_charges_e": {"Ga85": 1.72, "N91": -1.47, "Cl121": -0.58, "H122": 0.65, "O123": -1.32, "H124": 0.44}, "gap_eV": {"r²SCAN+rVV10": 2.89, "HSE06-D3(BJ)": 3.85}, "dipole_e_Å": 0.19, "other_bonds_since_the_reactants": "Ga85–N91 parted"}, {"state": "the surface after the step", "is": "a minimum", "lengths_Å": {"Ga85–Cl121": 2.22, "N91–H124": 1.03}, "stiff_vibrations_per_cm": [1652, 3020, 3250], "bonded_neighbours_Å": {"Ga85": "F97 1.84, N79 1.98, N81 1.98, Cl121 2.22", "N91": "H124 1.03, H103 1.05, Ga74 1.93, Ga76 1.94", "Cl121": "Ga85 2.22", "H124": "N91 1.03"}, "bader_charges_e": {"Ga85": 1.71, "N91": -1.5, "Cl121": -0.55, "H124": 0.46}, "gap_eV": {"r²SCAN+rVV10": 2.9, "HSE06-D3(BJ)": 3.86}, "band_edges_from_the_vacuum_eV": {"r²SCAN+rVV10": {"highest_filled": -8.24, "lowest_empty": -5.35}, "HSE06-D3(BJ)": {"highest_filled": -8.88, "lowest_empty": -5.02}}, "dipole_e_Å": -0.11, "other_bonds_since_the_reactants": "Ga85–N91 parted"}, {"state": "the leaving gas", "is": "a molecule of H₂O", "lengths_Å": {"O123–H122": 0.96}, "stiff_vibrations_per_cm": [1636, 3782, 3886], "bonded_neighbours_Å": {"H122": "O123 0.96", "O123": "H125 0.96, H122 0.96"}, "bader_charges_e": {"H122": 0.62, "O123": -1.24}, "homo_lumo_gap_eV": {"r²SCAN+rVV10": 7.19, "HSE06-D3(BJ)": 7.95}}]}, "structures": {"about": "Positions in Å of the reacting groups and the atoms that hold them, with the vacuum along +z. The minima and saddles are r²SCAN+rVV10's. The slab is periodic in its plane, so two bonded atoms may be printed a cell apart.", "the path's start": "Ga74 -4.95 9.11 15.86; Ga76 -2.15 10.61 15.88; N79 -3.40 6.26 15.81; N81 -0.60 7.77 15.83; Ga85 -2.29 7.56 16.75; Ga87 0.50 9.07 16.77; N91 -3.23 9.25 16.74; F97 -1.98 6.72 18.30; H103 -3.34 9.57 17.71; Cl121 -2.05 9.60 19.74; H122 -2.71 8.46 20.09; O123 -3.52 7.22 20.49; H124 -4.39 7.40 20.86; H125 -3.66 6.61 19.75", "the saddle": "Ga74 -5.01 9.12 15.82; Ga76 -2.10 10.58 15.85; N79 -3.37 6.35 15.87; N81 -0.57 7.76 15.90; Ga85 -2.13 7.50 17.03; Ga87 0.52 9.05 16.90; N91 -3.38 9.27 16.90; F97 -2.24 6.14 18.26; H103 -3.46 10.07 17.59; Cl121 -1.21 8.73 18.87; H122 -3.49 8.21 19.63; O123 -4.23 8.06 19.02; H124 -3.78 8.63 17.82; H125 -4.40 7.08 19.01", "the path's end": "Ga74 -5.02 9.11 15.84; Ga76 -2.12 10.64 15.87; N79 -3.36 6.31 15.92; N81 -0.60 7.72 15.93; Ga85 -2.04 7.12 17.15; Ga87 0.51 9.05 16.84; N91 -3.46 9.63 16.87; F97 -2.22 5.77 18.36; H103 -3.82 10.30 17.59; Cl121 -1.49 8.51 18.86; H122 -3.92 8.13 19.70; O123 -4.44 7.69 19.03; H124 -3.09 8.95 17.53; H125 -4.47 6.75 19.29"}, "notes_on_the_results": {"doubts": ["One of the potential's lowest adsorbed complexes reacted as DFT relaxed it, by this step or another, so there may be a way with no barrier."]}, "run_times": ["search for the step's paths with the learned potential PET-MAD and D3(BJ) (125 atoms): 3,822 s on 16 vCPUs (AMD EPYC).", "starts for a second search with the learned potential PET-MAD and D3(BJ) (125 atoms): 373 s on 8 vCPUs (AMD EPYC).", "searches for saddles and their ends with a learned potential, and not DFT (125 atoms): 67 s on one shared H100.", "single points on a second search's paths with the learned potential PET-MAD and D3(BJ) (125 atoms): 149 s on 4 vCPUs (AMD EPYC).", "r²SCAN+rVV10 relaxation in VASP, with the learned potential PET-MAD choosing the steps, 7 runs (120 to 125 atoms): 261 to 1,747 s each on 32 vCPUs (AMD EPYC, Intel Xeon).", "r²SCAN+rVV10 single point in VASP, after a rough start in RPBE, 11 runs (120 to 125 atoms): 261 to 568 s each on 32 vCPUs (AMD EPYC, Intel Xeon).", "r²SCAN+rVV10 relaxation of a molecule in VASP, with the learned potential PET-MAD choosing the steps, 3 runs (2 to 3 atoms): 57 to 79 s each on 8 vCPUs (AMD EPYC).", "r²SCAN+rVV10 single point of a molecule in VASP, after a rough start in RPBE, 3 runs (2 to 3 atoms): 90 to 91 s each on 8 vCPUs (AMD EPYC).", "r²SCAN+rVV10 search for saddles and their ends in VASP, with the learned potential PET-MAD choosing the steps (125 atoms): 10,150 s on 32 vCPUs (AMD EPYC).", "r²SCAN+rVV10 relaxation in VASP, by BFGS steps (122 atoms): 2,312 s on 32 vCPUs (AMD EPYC).", "rev-vdW-DF2 single point in VASP, after a rough start in RPBE, 6 runs (120 to 125 atoms): 283 to 380 s each on 16 vCPUs (AMD EPYC).", "RPBE single point in VASP, after a rough start in RPBE, 6 runs (120 to 125 atoms): 222 to 358 s each on 16 vCPUs (AMD EPYC, Intel Xeon).", "HSE06-D3(BJ) single point in VASP, after a rough start in RPBE, 6 runs (120 to 125 atoms): 649 to 1,217 s each on 32 vCPUs (AMD EPYC, Intel Xeon).", "rev-vdW-DF2 single point of a molecule in VASP, after a rough start in RPBE, 3 runs (2 to 3 atoms): 30 to 48 s each on 8 vCPUs (AMD EPYC, Intel Xeon).", "RPBE single point of a molecule in VASP, after a rough start in RPBE, 3 runs (2 to 3 atoms): 17 to 26 s each on 8 vCPUs (AMD EPYC, Intel Xeon).", "HSE06-D3(BJ) single point of a molecule in VASP, after a rough start in RPBE, 3 runs (2 to 3 atoms): 25 to 37 s each on 8 vCPUs (AMD EPYC, Intel Xeon).", "r²SCAN+rVV10 force constants by finite differences in VASP, 5 runs (120 to 125 atoms): 5,413 to 9,166 s each on 32 vCPUs (AMD EPYC).", "r²SCAN+rVV10 force constants by finite differences in VASP, 3 runs (2 to 3 atoms): 359 to 474 s each on 8 vCPUs (AMD EPYC, Intel Xeon)."]}